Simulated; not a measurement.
{"property": "adsorption energy", "adsorbate": "tBuCOOH", "adsorbate_name": "pivalic acid", "adsorbate_formula": "C5H10O2", "surface": "bare β-Mo₂N(001)", "series": ["Adsorption of the carboxylic acids, RCOOH, on bare β-Mo₂N(001), changing the group R"], "definition": "The energy of the slab with one adsorbate, less those of the relaxed clean slab and the free adsorbate, so that a negative one means binding. It has no zero-point, thermal or spin–orbit term.", "method": "Plane-wave PAW DFT, with a dipole correction and Gaussian smearing of 0.2 eV, extrapolated to none. r²SCAN+rVV10 relaxed the slabs at a cutoff of 570 eV with a shifted 2×2 mesh, and their energies are single points with a Γ-centred 3×3 mesh. rev-vdW-DF2 and vdW-DF2 each relaxed the lowest structure and its references again, with no search of its own (so a looser form may be lower in it) and with the slab scaled to its own lattice, at 510 eV (570 for vdW-DF2). The free adsorbate is in a box, at Γ with 0.01 eV of smearing, relaxed from a conformer that the learned potential OrbMol chose. The DFT code's cutoffs are the middle of a smooth edge, and its single points have its search for lower electronic states. The slab's runs have no spin, though r²SCAN+rVV10 would lower the clean one's free energy at this smearing by 0.04 eV by making it magnetic, which is probably an artefact.", "slab": "The slab was cut from the bulk crystal, with 4 atomic layers. The lowest 2 are held at the bulk's places. The best arrangements from annealing with the learned potential PET-MAD-S were at most 0.01 eV lower in DFT. Its cell has 64 Mo and 32 N, and one adsorbate on one side, which is 0.69 per nm².", "search": "The learned potential PET-MAD with D3 and another learned potential proposed poses from 240 starts and 48 further moves. DFT took a few steps in 10 trials, and went on to relax 4. The search was for the whole molecule, and didn't look for its reactions, whose products may lie much lower. Starts were put in contact, so a barrier may lie between the gas and a structure here.", "known_errors": "Against 5 measured energies of small molecules on RuO₂, IrO₂ and TiN, r²SCAN+rVV10 failed our check. It missed them by 0.47 eV on average (41% of their mean), mostly binding too strongly. The other methods' errors in the energies were 31% in rev-vdW-DF2, 17% in vdW-DF2 and 36% in RPBE. Against the RPA on its own structures, on Cu, Ru, Mo and TiN, r²SCAN+rVV10 bound molecules more strongly by 0.42 eV on average (44%, in 38 cases), and atoms and radicals by 0.45 eV (12%, in 17). rev-vdW-DF2 did so by 21% and 13%. In 70 random cases, two searches that were at least as thorough as this one differed by over 0.05 eV in five (by up to 1.2 eV, or about 50%), and in a sixth only one of them found a minimum with the molecule whole. So a lower structure is missed in a few per cent or more. In 25 cases, 1.3 to 2 times the area moved the energy by 0.02 eV on average (1%), and 0.19 at most. On ten metallic faces two more held layers moved CO's and O's energies by 0.06 eV on average (2%), and by 0.13 at most.", "notes": ["The energies here count from a higher, metastable form."], "adsorption_energy_eV": {"r²SCAN+rVV10": -2.11, "rev-vdW-DF2": -1.8, "vdW-DF2": null}, "why_null": {"vdW-DF2": "It didn't keep this form in that functional. It is split into C5H9O (bonded to the surface's Mo) and OH (bonded to the surface's Mo). Within the adsorbate 1 C–O bond opened."}, "agreement": "The 2 functionals agree on the sign. They span 0.31 eV, or 15% of r²SCAN+rVV10's value.", "log10_of_the_desorption_rate_per_s": {"about": "Only an estimate, which takes the binding energy for the barrier. Its prefactor of 1e16 per second is assumed, and could be off by two or three powers of ten. Each 0.1 eV of error in the energy is about another, and r²SCAN+rVV10 mostly binds too strongly, so the true rate is probably higher, and may lie outside the range. A reaction may come first.", "150 °C": {"r²SCAN+rVV10": -9, "range_over_the_functionals": [-9, -5]}, "300 °C": {"r²SCAN+rVV10": -3, "range_over_the_functionals": [-3, 0]}}, "in_r²SCAN+rVV10": {"geometry": {"about": "A bond here is a distance within 0.4 Å of the sum of two covalent radii, or 0.3 Å with H.", "binding": "2 of its O are each bonded to 1 Mo of the surface; 1 of its C is bonded to 1 Mo of the surface.", "bonds_to_the_surface": {"adsorbate O (which had bonds to 1 C) to surface Mo (which had 3 N among its neighbours)": {"ang": [2.03], "bond_index_ICOBI": [0.58]}, "adsorbate C (which had bonds to 1 C and 2 O) to surface Mo (which had 2 N among its neighbours)": {"ang": [2.25], "bond_index_ICOBI": [0.6]}, "adsorbate O (which had bonds to 1 C and 1 H) to surface Mo (which had 3 N among its neighbours)": {"ang": [2.18], "bond_index_ICOBI": [0.35]}}, "height_of_its_lowest_O_over_the_outermost_Mo_and_N_ang": 1.73, "its_most_changed_bonds_free_and_adsorbed_ang": {"C–O": [[1.357, 1.564], [1.205, 1.369]], "C–C": [[1.519, 1.548], [1.525, 1.532], [1.535, 1.529], [1.535, 1.536]], "C–H": [[1.09, 1.101], [1.092, 1.099], [1.089, 1.093], [1.089, 1.091]]}, "largest_move_in_the_slab_but_for_H_ang": {"N": 0.19}, "shortest_distance_to_its_periodic_images_ang": 7.57}, "parts_of_the_energy_eV": {"straining_the_slab": 0.33, "straining_the_adsorbate": 3.44, "joining_the_two_in_those_shapes": -5.88}, "rVV10's_term_within_the_whole_eV": -0.62, "bader_charges_e": {"net_on_the_adsorbate's_atoms": -1.03, "at_its_closest_bonds_before_and_after": {"adsorbate O (which had bonds to 1 C)": [-1.23, -1.18], "adsorbate C (which had bonds to 1 C and 2 O)": [1.61, 0.65], "surface Mo (which had 2 N among its neighbours)": [0.62, 0.87], "adsorbate O (which had bonds to 1 C and 1 H)": [-1.15, -1.09]}}, "dipole_of_the_free_adsorbate_debye": 1.76, "work_function_clean_and_covered_eV": [3.79, 3.68], "d_band_centre_of_the_clean_site_from_the_fermi_level_eV": {"Mo": -0.35}, "other_relaxed_structures": [{"binding": "1 of its O is bonded to 1 Mo of the surface; 1 of its O is bonded to 2 Mo of the surface; 1 of its C is bonded to 1 Mo of the surface.", "closest_bonds": ["adsorbate O (which had bonds to 1 C and 1 H) to surface Mo (which had 2 N among its neighbours), 2.17 Å", "adsorbate O (which had bonds to 1 C) to surface Mo (which had 2 N among its neighbours), 2.19 Å"], "energy_from_the_same_zero_eV": -2.07}, {"binding": "1 of its O is bonded to 1 Mo of the surface. It donates 1 hydrogen bond.", "closest_bonds": ["adsorbate O (which had bonds to 1 C) to surface Mo (which had 3 N among its neighbours), 2.15 Å"], "energy_from_the_same_zero_eV": -1.48}], "structure": {"about": "In Å, from the slab's nearest atom, with z along the outward normal.", "cell_ang": [[12.014, 0.0, 0.0], [0.0, 12.014, 0.0], [0.0, 0.0, 27.0]], "adsorbate": ["C -0.52 2.03 4.37", "C 0.12 2.72 3.15", "C 1.62 2.41 3.14", "C -0.08 4.23 3.26", "C -0.51 2.17 1.85", "O -0.48 0.81 1.80", "O -2.03 2.52 1.94", "H -0.43 0.95 4.29", "H -1.57 2.30 4.47", "H -0.02 2.36 5.29", "H 2.07 2.71 4.09", "H 1.80 1.35 2.98", "H 2.12 2.98 2.35", "H -1.13 4.51 3.22", "H 0.35 4.60 4.20", "H 0.44 4.74 2.44", "H -2.43 1.78 2.43"], "nearest_atoms_of_the_slab": ["Mo 0.00 0.00 0.00", "Mo -2.83 2.92 -0.04", "Mo 0.09 2.93 -0.18", "Mo 3.17 3.00 -0.09", "N -1.38 4.51 0.10", "N 1.65 1.46 0.04", "Mo 0.15 6.01 -0.09", "N -4.40 1.45 0.21", "N -1.42 -1.57 0.23", "Mo -2.93 -0.07 -0.20", "N 4.65 4.49 0.24", "Mo 3.11 -0.02 -0.19", "N 1.64 7.49 0.24", "Mo -1.37 1.48 -1.84"]}}, "as_the_other_functionals_relaxed_it": {"rev-vdW-DF2": {"lattice_longer_by_percent": 0.3, "bond_from_its_O_to_Mo_ang": 2.03}}, "orbital_levels_from_the_vacuum_eV": {"about": "An empty level within 1.2 eV of the vacuum is left out.", "r²SCAN+rVV10": {"free_adsorbate": {"highest_filled": -6.61}}}, "runs_below": "They are those on the slab with its adsorbate, and any that ran out of memory. The references' had like inputs, and are left out with their warnings. The first steps were stopped after six on purpose, which the DFT code can call a failure.", "run_times": ["relaxations with a learned potential, and not DFT (113 atoms): 42 s on one shared H100.", "search for poses with the learned potential PET-MAD-S 1.6.0 and D3 (113 atoms): 1,572 s on 16 vCPUs (AMD EPYC).", "r²SCAN+rVV10 first steps from several poses in the DFT code, 3 runs (113 atoms): 838 to 1,721 s each on 8 vCPUs (AMD EPYC).", "r²SCAN+rVV10 relaxation, 4 runs (113 atoms): 375 to 2,277 s each on 8 vCPUs (AMD EPYC, Intel Xeon).", "r²SCAN+rVV10 single point, 3 runs (113 atoms): 284 to 795 s each on 16 vCPUs (AMD EPYC, Intel Xeon).", "rev-vdW-DF2 relaxation (113 atoms): 393 s on 8 vCPUs (AMD EPYC).", "rev-vdW-DF2 single point (113 atoms): 101 s on 16 vCPUs (AMD EPYC).", "vdW-DF2 relaxation (113 atoms): 1,058 s on 8 vCPUs (AMD EPYC).", "vdW-DF2 single point (113 atoms): 251 s on 16 vCPUs (Intel Xeon)."]}